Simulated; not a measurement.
{"formula": "NbFe3Al2", "space_group": "C2/m", "property": "electric field gradients and quadrupole couplings", "method": {"name": "r²SCAN", "program": "dft", "known_error": "In our tests on 74 crystals, none a known magnet or with a U, 83 quadrupole couplings lay typically 10% from the measured ones, but small ones can be far off, and in four salts with nearly degenerate d orbitals Fe's Mössbauer splittings were mostly 1.6 to 3 times too large."}, "notes": ["The gradients are for atoms at rest. Vzz is the tensor's principal value of largest size. A coupling is the size of eQVzz/h, for the isotope's tabulated quadrupole moment Q (Stone, IAEA, INDC(NDS)-0833, 2021). A site's number counts its element's sites in the structure's order.", "At Nb, Fe1, Fe2 and Fe3, a coarser mesh of k-points may change the gradient by up to a quarter, or by 0.04 × 10²¹ V/m² where it is small.", "The gradients are those of the magnetic state, whose order, uneven filling of the orbitals or slight distortion can give a site a gradient or an asymmetry that the structure's symmetry forbids. Where it makes a site's atoms differ, the largest is given. An NQR line leaves out the hyperfine field of that order, which would split it.", "The remaining notes are on the crystal's structure and ground state.", "r²SCAN puts the magnetic metals Cr, Fe and Co too low in energy beside many of their compounds, so one that has been made can seem unstable, most of all where that element is among its competing phases.", "r²SCAN can give a metal moments that are too large, or that the real one lacks, and can choose the wrong order."], "caution": "Some of these results are doubtful; see the notes after them.", "structure": {"cell": {"a": 7.191, "b": 4.266, "c": 10.342, "beta": 92.45}, "sites": [["Nb", "4i", 0.3398, 0, 0.1673], ["Fe", "4i", 0.0087, 0, 0.2549], ["Fe", "4i", 0.3299, 0, 0.9164], ["Fe", "4i", 0.3524, 0, 0.4264], ["Al", "2a", 0, 0, 0], ["Al", "2c", 0, 0, 0.5], ["Al", "4i", 0.3201, 0, 0.67]], "relaxed_in": "r²SCAN", "starting_structure": "a calculated one from the Alexandria database"}, "values": {"sites": {"Nb": {"Vzz_1e21_V_per_m2": 1.01, "asymmetry": 1.0, "isotope": "93Nb", "quadrupole_coupling_size_MHz": 7.81, "highest_NQR_line_MHz": 1.19}, "Fe1": {"Vzz_1e21_V_per_m2": 3.15, "asymmetry": 0.03}, "Fe2": {"Vzz_1e21_V_per_m2": 1.03, "asymmetry": 0.17}, "Fe3": {"Vzz_1e21_V_per_m2": 1.8, "asymmetry": 0.86}, "Al1": {"Vzz_1e21_V_per_m2": 0.38, "asymmetry": 0.39, "Vzz_axis": "at 86° to its shortest bond (to Fe)", "isotope": "27Al", "quadrupole_coupling_size_MHz": 1.36, "highest_NQR_line_MHz": 0.397}, "Al2": {"Vzz_1e21_V_per_m2": -1.43, "asymmetry": 0.7, "Vzz_axis": "along b", "isotope": "27Al", "quadrupole_coupling_size_MHz": 5.06, "highest_NQR_line_MHz": 1.41}, "Al3": {"Vzz_1e21_V_per_m2": -0.49, "asymmetry": 0.36, "Vzz_axis": "at 42° to its shortest bond (to Fe)", "isotope": "27Al", "quadrupole_coupling_size_MHz": 1.72, "highest_NQR_line_MHz": 0.504}}}, "ground_state": {"method": "r²SCAN", "program": "dft", "energy_above_hull_meV_per_atom": 81, "magnetic_order": "antiferromagnetic"}, "notes_on_the_results": {"notes": ["By Löwdin's projections, Al1's p orbital along the axis of Vzz holds 0.87 electrons, and the two across it 0.90 each on average; Al2's p orbital along the axis of Vzz holds 0.88 electrons, and the two across it 0.82 each on average; Al3's p orbital along the axis of Vzz holds 0.89 electrons, and the two across it 0.87 each on average. These counts move charge from anions to cations, so they compare only between sites with like neighbours, and to about 0.03 electron. In our tests an imbalance of under 0.2 electron followed the gradient poorly.", "Where the asymmetry is near 1, Vzz's sign and axis say little.", "The remaining notes are on the crystal's structure and ground state.", "The crystal's relaxation began in space group P-3m1 with 12 atoms in the primitive cell, and didn't keep that symmetry."]}, "run_times": {"this_property": ["r²SCAN single point with electric field gradients, 2 runs (24 atoms, spin-polarised): 82 s (288 k-points) and 2.9 min (675 k-points) on 16 vCPUs (AMD EPYC).", "r²SCAN single point (24 atoms, 288 k-points, spin-polarised): 1.9 min on 16 vCPUs (AMD EPYC).", "Together these used 97 vCPU-minutes."]}}